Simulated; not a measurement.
{"formula": "Zr2NiAs2", "space_group": "P6_3/mmc", "property": "optical response and colour of a metal", "method": {"name": "r²SCAN", "program": "dft", "known_error": "In our tests on 21 metals, its reflectance near 633 nm missed the measured one by 4 percentage points in the median, but by 19 to 28 in copper, TiN and AuAl₂, and in an earlier test by 38 in VN."}, "notes": ["The spectrum is that of independent particles, without local fields or spin–orbit coupling. The free electrons' damping isn't calculated, but taken as 0.1 eV. The transitions between bands are smeared by 0.1 eV, and their lifetimes, which would smooth peaks and dips, are left out.", "A reflectance is a flat surface's at normal incidence, and the colour is that of its mirror reflection in daylight. They and ε are means over polarisations. The film is free-standing and has that mean ε, and the sunlight is AM1.5G. The sphere is far smaller than the wavelength, and a value for a range is a mean over photon energy. The dip is the lowest clear local minimum from 390 to 750 nm, and its place is only rough.", "The lowest plasmon is taken as the first energy at which ε₁ rises through zero with an ε₂ under 2, or under 5 if that zero is sharp. The strongest peak of energy loss can lie far higher. Over 8 eV ε₁ often grazes zero, so the plasmon can be many eV wide, and another zero could have counted. Its energy hasn't been tested against measurement."], "values": {"unscreened_plasma_energy_of_free_electrons_eV": 2.33, "polarisation_of_plasmon_and_onset": "none, as they are those of the mean ε", "lowest_plasmon_eV": 19.05, "interband_onset_eV": null, "reflectance_percent": {"450 nm": 46, "550 nm": 53, "633 nm": 57, "650 nm": 56}, "permittivity_at_633_nm": {"ε1": 0.5, "ε2": 23}, "dip_in_reflectance": {"wavelength_nm": 500, "reflectance_percent": 42}, "interband_ε2": {"0.5 eV": 57, "0.75 eV": 45, "1 eV": 35, "1.25 eV": 29, "1.5 eV": 25, "2 eV": 22, "3 eV": 15, "5 eV": 11}, "colour_CIELAB": {"L*": 77, "a*": 5, "b*": 7, "C*": 9}, "sunlight_absorbed_by_an_opaque_piece_percent": 46, "daylight_through_a_10_nm_film_percent": 27, "width_of_hyperbolic_range_eV": 0.0, "absorption_of_a_small_sphere_in_water_um2_per_um3": {"400 to 700 nm": 15, "700 to 1350 nm": 4.6}, "mean_interband_ε2_from_800_to_2500_nm": 37}, "structure": {"cell": {"a": 3.906, "c": 13.255}, "sites": [["Zr", "4f", "1/3", "2/3", 0.6122], ["Ni", "2b", 0, 0, 0.25], ["As", "2a", 0, 0, 0], ["As", "2c", "1/3", "2/3", 0.25]], "relaxed_in": "r²SCAN", "starting_structure": "a calculated one from the Materials Project"}, "ground_state": {"method": "r²SCAN", "program": "dft", "energy_above_hull_meV_per_atom": 0, "magnetic_order": "none"}, "notes_on_the_results": {"notes": ["The mean ε₁ first rises through zero at 0.26 eV, but with an ε₂ of 73 that is too damped to count as a plasmon. The lowest zero that is sharp, or has little loss, is the plasmon at 19.05 eV.", "Up to 8 eV, the mean ε₂ of the transitions between bands has a local peak of 57 at 0.5 eV. It is already over 1 at 0.3 eV, the lowest energy that is looked at, so no onset is given. A clear window, in which it stays under 1 just above the plasmon, is looked for only where the plasmon lies under 5 eV.", "At 633 nm, by axis, ε is 5.6 + 23i across c and −9.6 + 24i along c. Depending on the polarisation, it reflects 53% across c and 65% along c, a contrast of 12 points.", "Between 0.5 and 5 eV, a small sphere of it in water absorbs with its most prominent peak at 2.36 eV, where its cross-section for each volume is 19 μm² per μm³ and ε is −2.1 + 8.6i for the polarisation that absorbs most. By 5 eV that cross-section has risen further, to 40. The sphere's plasmon needs ε₁ near −3.5 and a small ε₂.", "From 1.14 eV to 2.41 eV, ε₁ is negative for one polarisation and positive for another, and that is the widest of several such stretches. But to count as hyperbolic it has to be larger in size than ε₂ in both, and no such range is 0.05 eV wide. Within that stretch it comes nearest at 1.90 eV, where ε is 6.6 + 23i across c and −7.3 + 26i along c."]}, "run_times": {"this_property": ["r²SCAN single point with independent-particle optics (10 atoms, 484 k-points, 82 empty bands): 34 min on 4 vCPUs (AMD EPYC)."]}}